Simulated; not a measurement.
{"step": "SiFCH3* → CH3* + SiF*", "face": "Mo₅Si₃(110)", "about": "Part of a network of reactions for the thermal atomic layer deposition of Mo5Si3 on itself. The slab was cut from the crystal at rev-vdW-DF2's lattice (a = 9.661, c = 4.905 Å), and is 6.8 Å thick, with its lowest 39% of atoms held and Si outermost. In rev-vdW-DF2 it had the lowest surface energy of 18 endings of 3 low-index faces that aren't polar, each in its smallest cell, at chemical potentials midway between those of the film's equilibria with its two neighbouring solids. In rev-vdW-DF2's tests of this slab with Cl, CO and an adatom, a finer k-mesh than the energies' moved an energy of adsorption by up to 0.01 eV (0.7%), a wider cell (where the site was the same) by 0.010 eV (0.5%), and more held layers by 0.11 eV (5.8%), where the percentages are of those energies' mean size.", "method": "Plane-wave PAW DFT in our DFT code. rev-vdW-DF2 made the structures and vibrations, from starts that learned potentials proposed, and r²SCAN+rVV10, optB88-vdW and RPBE are single points on those structures. optB88-vdW is close kin to rev-vdW-DF2, so their agreement shows little, and RPBE has no dispersion, so it binds large fragments too weakly. A star marks what is adsorbed. Each fragment is alone in its cell on a clean face, where a film that grows is crowded and rough. Energies are electronic, with no zero-point energy unless they say so. The slab is Mo30Si24, with its lowest 21 atoms held, in a cell of 1.01 nm² by 25 Å, with a dipole correction. Its k-mesh is 2×2 shifted for structures and 3×3 for energies, which are extrapolated from a Gaussian smearing of 0.2 eV. Each energy had a search for lower electronic states. rev-vdW-DF2's also tested for a magnet, and the other methods have spin only where it found one. Wavenumbers are with the slab held still, so by the reduced mass the stretch of a bond to one of its atoms is too low, by up to about half where that atom is much the lighter. Reactants and products are each at their lowest found, and apart, from runs that aren't among those timed here. Atoms count as bonded within 1.22 times the sum of their covalent radii plus 0.1 Å, and hollows of different stacking aren't told apart.", "search": "The learned potential PET-MAD began 18 scans and 40 guesses with the bonds half made, and refined the lowest, which it also tried at 24 other places. Another learned potential climbed from 32 copies of the lowest tops. DFT tried 3 of the lowest paths, and a lower one may exist. Moves between sites and conformers are taken to be faster than the step. One calculator jumped between all these structures, which is the likely cause of any warning on its trajectory's energy.", "known_errors": ["Against 15 barriers of small molecules on Ru, Rh, Ir and NiAl, derived from measurements (three are those of functionals that match molecular beams, one of them RPBE), the mean absolute error was 0.41 eV (46% of the mean size) in rev-vdW-DF2, 0.50 (55%) in r²SCAN+rVV10, 0.35 (39%) in optB88-vdW and 0.16 (18%) in RPBE. On average rev-vdW-DF2 put the 7 from the gas 0.56 eV (77%) too low, the 5 splittings on the surface 0.29 eV (31%) too low and the 3 recombinations 0.28 eV (22%) too high. In rev-vdW-DF2, 29 differences between them of over 0.2 eV (0.87 on average) were 58% off, and 86% had the right sign. So rev-vdW-DF2 missed our pass mark (0.2 eV and 25%, with differences under 50% off and 85% right in sign). RPBE met it. Trends between faces are barely tested. No measured case had a halogen, a precursor or a large ligand, or was on Mo or a silicide.", "A random 162 steps were searched again on PET-MAD alone, about three times as hard and from another seed. In rev-vdW-DF2 its top was over 0.1 eV lower (about 14% of a typical barrier) in 24, and that much higher in 11. Only 10 of the lower ones were converged saddles that lead to the products, and those were at most 0.5 eV lower.", "As a test of the program alone, VASP made r²SCAN+rVV10 single points on the same structures for 1099 steps of smaller fragments without spin. Its barriers differed from our DFT code's by a mean 0.004 eV (0.6% of their mean size), and by at most 0.03."], "outcome": "The top is a saddle that was converged on DFT's forces, with a negative curvature along its mode. DFT relaxations from its two sides gave the structures before and after it. Those could stop at 0.05 eV/Å, so either may be a shelf and no true minimum.", "top_above_the_reactants_eV": {"rev-vdW-DF2": 1.48, "r²SCAN+rVV10": 1.56, "optB88-vdW": 1.55, "RPBE": 1.63, "range": "0.15 eV, 10% of their mean size (0.08 eV without RPBE)"}, "reaction_energy_eV": {"rev-vdW-DF2": 0.34, "r²SCAN+rVV10": 0.35, "optB88-vdW": 0.41, "RPBE": 0.52, "range": "0.18 eV, 44% of their mean size (0.07 eV without RPBE)", "signs": "agree"}, "rates": {"about": "By transition-state theory, at kT/h over the highest in free energy of the top and the two sides, with no tunnelling, diffusion or count of equivalent paths. Where two fragments meet, a constant is per site, and is to be multiplied by both coverages. The adsorbate's atoms vibrate harmonically on a rigid slab, with imaginary modes and those under 50 cm⁻¹ raised to that, which understates the entropy of what is loosely bound.", "°C": [200, 300, 400], "forward": {"rev-vdW-DF2_zero_point_change_to_the_top_eV": -0.03, "rev-vdW-DF2_prefactor_over_the_top_at_300_°C_per_s": "1.4e+12", "log10_rate_constant_per_s": {"rev-vdW-DF2": [-3.2, -0.5, 1.4], "r²SCAN+rVV10": [-4.1, -1.3, 0.7], "optB88-vdW": [-4.1, -1.2, 0.8], "RPBE": [-4.9, -1.9, 0.2], "range": [1.7, 1.4, 1.2], "range_without_RPBE": [0.9, 0.8, 0.7]}}, "backward": {"rev-vdW-DF2_zero_point_change_to_the_top_eV": -0.01, "rev-vdW-DF2_prefactor_over_the_top_at_300_°C_per_s": "6.2e+12", "log10_rate_constant_per_s": {"rev-vdW-DF2": [0.8, 2.9, 4.4], "r²SCAN+rVV10": [0.0, 2.2, 3.8], "optB88-vdW": [0.7, 2.9, 4.4], "RPBE": [1.0, 3.1, 4.6], "range": [1.0, 0.9, 0.8], "range_without_RPBE": [0.8, 0.7, 0.6]}}}, "in_rev-vdW-DF2": {"apart": {"SiFCH3*": "Si to 2 Mo", "CH3*": "C to 2 Mo; H to 1 Mo", "SiF*": "Si to 2 Mo and 1 Si"}, "along_the_path": {"before": {"eV_against_the_top_on_the_structures_mesh": -1.38, "parting_C1–Si5_Å": 1.89, "bonded": "Si to 2 Mo"}, "top": {"eV_against_the_top_on_the_structures_mesh": 0.0, "parting_C1–Si5_Å": 2.31, "bonded": "C to 1 Si; Si to 2 Mo and 1 Si"}, "after": {"eV_against_the_top_on_the_structures_mesh": -0.51, "parting_C1–Si5_Å": 3.43, "bonded": "C to 1 Si; Si to 2 Mo and 1 Si"}}, "at_the_top": {"bonds_to_the_slab_Å": {"C1–Si(s)": [2.1], "Si5–Mo(s)": [2.41, 2.41], "Si5–Si(s)": [2.69]}, "own_bonds_Å": {"C1–H2": 1.12, "C1–H3": 1.1, "C1–H4": 1.1, "C1–Si5": 2.31, "Si5–F6": 1.62}, "bader_charge_e": -0.47, "bader_charges_e": {"C1": -0.72, "H2": 0.03, "H3": 0.04, "H4": 0.04, "Si5": 1.0, "F6": -0.86}, "work_function_eV": {"clean": 4.92, "with_it": 4.82}, "d_band_centre_of_the_bonded_atoms_when_clean_eV": -0.32, "largest_move_of_a_slab_atom_Å": 0.25, "wavenumbers_cm-1": "235i 92 103 118 160 235 280 313 357 653 680 821 1232 1336 1394 2829 2944 3018", "structure_Å": "C1 0.00 0.00 1.44; H2 0.54 -0.43 2.32; H3 0.13 1.08 1.59; H4 -1.05 -0.29 1.62; Si5 1.66 -1.54 0.99; F6 2.03 -1.89 2.54; Si(s) 0.10 -0.09 -0.65; Mo(s) 2.90 -0.72 -0.91; Mo(s) 0.94 -2.83 -0.91"}}, "run_times": ["a search for a fragment's poses with the learned potential PET-MAD (60 atoms): 298 s on 16 vCPUs (AMD EPYC).", "a search for a step's saddles with the learned potential PET-MAD (60 atoms): 480 s on 16 vCPUs (Intel Xeon).", "rev-vdW-DF2 search for a saddle and its ends in our DFT code, with the learned potential PET-MAD choosing the steps, 2 runs (60 atoms): 562 to 636 s each on 16 vCPUs (AMD EPYC, Intel Xeon).", "rev-vdW-DF2 relaxation of a slab in our DFT code (54 atoms): 20 s on 16 vCPUs (AMD EPYC).", "rev-vdW-DF2 single point on a slab in our DFT code, with a search for lower electronic states, 3 runs (54 to 60 atoms): 17 to 195 s each on 16 vCPUs (AMD EPYC, Intel Xeon).", "r²SCAN+rVV10 single point on a slab in our DFT code, with a search for lower electronic states, 2 runs (54 to 60 atoms): 51 to 208 s each on 16 vCPUs (AMD EPYC, Intel Xeon).", "optB88-vdW single point on a slab in our DFT code, with a search for lower electronic states, 2 runs (54 to 60 atoms): 31 to 41 s each on 16 vCPUs (AMD EPYC, Intel Xeon).", "RPBE single point on a slab in our DFT code, with a search for lower electronic states, 2 runs (54 to 60 atoms): 28 to 41 s each on 16 vCPUs (AMD EPYC, Intel Xeon).", "searches for saddles and their ends with a learned potential, and not DFT (60 atoms): 21 s on one shared H100.", "rev-vdW-DF2 force constants of an adsorbate by finite differences in our DFT code (60 atoms): 404 s on 16 vCPUs (Intel Xeon)."]}